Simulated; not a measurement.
{"formula": "AgZn3", "space_group": "P-6m2", "property": "orbital make-up of the electronic states", "method": {"name": "r²SCAN, with Löwdin's projections of the states", "program": "our DFT code", "known_error": "In our tests on 61 crystals, our DFT code and VASP agreed within 0.05 eV on a centre and 1 point on a share nine times in ten, but another choice of orbitals often changes a share by 10 to 60% of itself, and typically moves a centre by 0.1 eV, or by 0.3 for an early metal's d and 0.7 for a metal's p."}, "notes": ["Our DFT code projects the states on free atoms' orbitals, made orthogonal by Löwdin's method, and our own script averages over energy, so counts and shares are approximate.", "A shell's centre is the mean energy of the middle 80% of its filled states, over all its element's atoms, and its marks are the means around their 10% and 90% points. Its count includes its share of the bonds, so a formally empty shell has one too.", "In our tests against measurement (in arXiv:1505.05245 and arXiv:2007.11150), r²SCAN put the d states of Zn and Cd 1.6 to 3.2 eV too high.", "Energies are from the Fermi level, and states are counted down to −12 eV, or −17 for Zn 3d. A shell may have gaps between its marks, so its centre is a mean and needn't be a level. Weight in a distant band can pull a mark far out, and the centre too.", "Densities of states are of both spins, and are converged to about 5%, except beside narrow peaks and in dips. Those at the Fermi level are averaged over about 0.1 eV, so beside a steep edge they take in its tail."], "caution": "Some of these results are doubtful; see the notes after them.", "values": {"filled_shells": {"Ag 4d": {"electrons_per_atom": 9.9, "centre_eV": -5.28, "lower_mark_eV": -6.8, "upper_mark_eV": -3.9}, "Zn 3d": {"electrons_per_atom": 10.0, "centre_eV": -7.83, "lower_mark_eV": -8.5, "upper_mark_eV": -7.3}}, "states_at_the_fermi_level_per_eV_per_atom": 0.23, "mean_states_per_eV_per_atom_in_ranges_from_the_fermi_level": {"−1.5 to 0 eV": 0.26, "−0.3 to 0 eV": 0.25, "0 to 0.3 eV": 0.2, "0 to 1.5 eV": 0.2}, "shares_at_the_fermi_level_percent": {"Ag 4d": 4, "Zn 3d": 2, "the rest": 95}, "states_at_the_fermi_level_per_eV_per_atom_of_its_element": {"Ag 4d": 0.033, "Zn 3d": 0.005}}, "structure": {"cell": {"a": 2.83, "c": 8.646}, "sites": [["Ag", "1a", 0, 0, 0], ["Zn", "1b", 0, 0, 0.5], ["Zn", "2h", "1/3", "2/3", 0.2559]], "relaxed_in": "r²SCAN", "starting_structure": "a calculated one from the Materials Project"}, "ground_state": {"method": "r²SCAN", "program": "our DFT code", "energy_above_hull_meV_per_atom": 19, "magnetic_order": "none"}, "notes_on_the_results": {"notes": ["Within 1.5 eV of the Fermi level the density of states, per eV and atom and averaged over about 0.1 eV, is highest (0.29) at −0.75 eV. Within 1.5 eV of the Fermi level it is lowest (0.17) at +1.00 eV.", "The rest of the states lies in shells that aren't named, such as most elements' outer s, or in no orbital, as between the atoms. At the Fermi level it is so large that the named shells are a poor description. Most metals' empty p shells aren't projected on, so their neighbours' counts and shares take in part of that weight.", "The remaining notes are on the crystal's structure and ground state.", "Another structure of this formula, one from the Materials Project in space group P6_3/mmc, lies 13 meV per atom below the crystal."]}, "run_times": {"this_property": ["Our DFT code, r²SCAN single point with density of states (4 atoms, 784 k-points, 5,832-point k-mesh for the density of states): 28 s on 4 vCPUs (AMD EPYC)."]}}